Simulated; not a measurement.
{"formula": "Ag2BeSiS4", "space_group": "I-4", "property": "relaxed structure and formation energy", "method": {"name": "r²SCAN", "program": "dft", "known_error": "On compounds other than oxides and halides in our tests, it missed measured formation enthalpies by 0.06 eV per atom and volumes by 1.6% on average. Its competing phases and elements may have used any of our builds. Put on one zero, their energies agreed within 0.13 meV per atom in nine of ten, but about one magnetic run in fifty ended in another state."}, "notes": ["A learned potential took the relaxation's first steps, and DFT finished it. No distortion of lower symmetry was looked for, except any that an order of spins or orbitals brings, so the crystal may be unstable against one.", "The hull is built from a list of measured and predicted phases of these elements, in the same method. Most of those were relaxed by a learned potential and then loosely by DFT, which in a few left the potential's cell as it was.", "In our tests the cohesive energies of 22 transition metals missed by 0.4 eV per atom on average, and a compound carries its elements' errors in proportion.", "A label such as Ag1 counts that element's sites, in the structure's order.", "The formation energy is relative to fcc Ag, hcp Be, diamond Si and orthorhombic S₈.", "Our list of phases has no other structure of this formula, so none was compared.", "r²SCAN puts Cu's and Ag's filled d levels too high, so such a compound's gap is typically 0.6 to 1.1 eV too narrow, and can close."], "values": {"formation_energy_eV_per_atom": -0.662, "energy_above_hull_meV_per_atom": 0, "cohesive_energy_eV_per_atom": 3.91, "band_gap_eV": 2.7, "gap_is_direct": false, "least_direct_gap_eV": 2.85, "density_g_per_cm3": 4.14, "volume_Å3_per_atom": 19.11, "magnetic_order": "none", "dimensions_of_bonding": 3, "is_polar": false, "nearest_neighbours_Å": {"Be–S": 2.12, "Si–S": 2.14, "Ag–S": 2.55}, "neighbours": {"Ag1": "4 S at 2.55 Å [AgS₄ tetrahedron, angles 103 to 125°]", "Ag2": "4 S at 2.57 Å [AgS₄ tetrahedron, angles 103 to 123°]", "Be": "4 S at 2.12 Å [BeS₄ tetrahedron]", "Si": "4 S at 2.14 Å [SiS₄ tetrahedron]", "S": "1 Be at 2.12 Å, 1 Si at 2.14 Å and 2 Ag at 2.55 and 2.57 Å"}, "shortest_distances_of_other_pairs_Å": {"Ag–Ag": 3.71, "Ag–Be": 3.71, "Ag–Si": 3.71, "Be–Si": 3.71}, "lowest_mixture_of_other_formulas": [{"formula": "Ag10Si3S11", "space_group": "P-1", "share_of_atoms": 0.6, "formation_energy_eV_per_atom": -0.4, "structure_is_from": "the Materials Project"}, {"formula": "BeS", "space_group": "F-43m", "share_of_atoms": 0.25, "formation_energy_eV_per_atom": -1.222, "structure_is_from": "the Materials Project"}, {"formula": "SiS2", "space_group": "Ibam", "share_of_atoms": 0.15, "formation_energy_eV_per_atom": -0.759, "structure_is_from": "the Materials Project"}], "energy_above_that_mixture_meV_per_atom": -3}, "structure": {"cell": {"a": 5.63, "c": 9.646}, "sites": [["Ag", "2a", 0, 0, 0], ["Ag", "2c", 0, 0.5, 0.25], ["Be", "2b", 0, 0, 0.5], ["Si", "2d", 0, 0.5, 0.75], ["S", "8g", 0.1858, 0.25, 0.6232]], "relaxed_in": "r²SCAN", "before_relaxation": {"source": "a calculated one from the Alexandria database", "space_group": "I-4", "cell": {"a": 5.644, "c": 9.77}, "sites": [["Ag", "2a", 0, 0, 0], ["Ag", "2c", 0, 0.5, 0.25], ["Be", "2b", 0, 0, 0.5], ["Si", "2d", 0, 0.5, 0.75], ["S", "8g", 0.1856, 0.2492, 0.6229]]}}, "notes_on_the_results": {"notes": ["Through its 4 S, each Ag shares corners with 4 Ag (Ag–S–Ag 93°), 4 Be and 4 Si. Through its 4 S, Be shares corners with 8 Ag and 4 Si. Through its 4 S, Si shares corners with 8 Ag and 4 Be.", "The relaxed crystal is itself among the listed phases, one from Alexandria.", "No moments survive from a start with parallel spins.", "The band gap is indirect, from a point near k = (0.62, 0.03, 0) to Γ. The least direct gap lies at Γ. Here k is in the reciprocal axes of the conventional cell."]}, "run_times": {"relaxation_and_ground_state": ["The learned potential PET-MAD, first guess at the structure, which DFT may not use (8 atoms): 16 s on 4 vCPUs (Intel Xeon).", "r²SCAN single point, 2 runs (8 atoms): 5 s (245 k-points) and 6 s (4×4×4 k-mesh, spin-polarised) on 4 vCPUs.", "r²SCAN relaxation (8 atoms, 4×4×4 k-mesh, 4 steps): 3 s on one H100 GPU.", "r²SCAN single point with band energies (8 atoms, 4×4×4 k-mesh, bands at 81 k-points): 3 s on one H100 GPU.", "r²SCAN single point with band energies (8 atoms, 4×4×4 k-mesh, bands at 13 k-points): 8 s on 4 vCPUs (Intel Xeon Platinum 8259CL).", "Together these used 2.3 vCPU-minutes and 6 s of an H100."]}}